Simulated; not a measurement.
{"material": "amorphous Zn₅₅Sn₃₃W₁₂ oxide", "family": "amorphous oxide semiconductors", "design": {"base": "Zn", "second": "Sn", "second_percent": 33, "third": "W", "third_percent": 12, "fourth": null, "fourth_percent": 0}, "nominal_atomic_percent": {"O": 61.09, "Sn": 12.84, "W": 4.67, "Zn": 21.4}, "method": "One cell of this glass, which learned potentials quenched from the melt and DFT then relaxed. One cell's values scatter about the glass's. Springs kept the hot anions from pairing. So fast a quench leaves more disorder than a real glass has, and the composition may really crystallise or unmix. VASP then calculated the cells in r²SCAN+rVV10 at one k-point, without spin. A cell counts as relaxed if no force is over 0.15 eV/Å. A learned potential proposes how the ions follow a strain or a field, and directions in which it slides are pinned. That can leave one cell's modulus a fifth too high. The moduli are Voigt's averages, an upper bound. Neighbours are counted within 1.32 times the cation's usual distance to its three nearest anions, and their means are over the cations. The mean bond length averages each kind of bond's median. The formation energy is from the elements' crystals and molecules, whose runs had their own cutoff and k-meshes, with no correction. The electrons' responses are plain r²SCAN's. ε∞ is from our DFT code, by perturbation theory on a 3×3×3 mesh, with the cells as VASP had relaxed them. The ions' part of κ is VASP's, with Born charges from a finite field at one k-point. The spectrum is VASP's, of independent electrons on a 3×3×3 mesh, with the empty bands raised by HSE06's shift. Tauc's line is fitted where α is 30,000 to 200,000 per cm, and no gap is given where it ends well below the cells' lowest transitions. The index is at 633 nm, from our DFT code's ε∞, with that spectrum's dispersion.", "check_against_measurements": {"summary": "Against measurements on dense films and bulk glasses of oxides and oxynitrides, this method's mean error, and its root-mean-square error in a change, were: density 1% low and 5% (45 cases); Young's modulus 18% low and 21% (29 cases); index 1% high and 3% (34 cases); dielectric constant κ 3% low and 37% (76 cases); Tauc gap 13% low and 23% (31 cases, and 1 with no value). Over amorphous materials of all sorts, they were 1% high and 2% for 50 bond lengths, and 1% high and 13% for 53 coordination numbers. No formation energy or thermal conductivity was compared. Those cases had ε∞ from VASP's finite field at one k-point, so the index and κ with our DFT code's ε∞ haven't been compared with measurements.", "properties": {"density": {"bar": "met", "least_change_taken_as_resolved": "12%"}, "Young's modulus": {"bar": "missed, with an error in a change of 21% (23% among films), against a bar of 11% and 64% for predicting no change", "least_change_taken_as_resolved": "26%"}, "refractive index": {"bar": "missed, with an error in a change of 4.1% among films, against a bar of 3.5% and 19% for predicting no change", "least_change_taken_as_resolved": "7%"}, "dielectric constant κ": {"bar": "missed, with an error in a change of 37% (45% among films), against a bar of 15% and 90% for predicting no change", "least_change_taken_as_resolved": "57%"}, "mean bond length": {"bar": "missed, with an error in a change of 2.7% among films, against a bar of 2% and 22% for predicting no change", "least_change_taken_as_resolved": "4%"}, "mean coordination number": {"bar": "missed, with an error in a change of 13% (15% among films), against a bar of 10% and 69% for predicting no change", "least_change_taken_as_resolved": "17%"}}}, "atoms_in_the_cell": {"O": 63, "Sn": 13, "W": 5, "Zn": 22}, "density_g_per_cm3": 6.267, "youngs_modulus_gpa": 102.636, "mean_coordination": 4.9, "mean_bond_length_angstrom": 2.002, "formation_energy_ev_per_atom": -1.786, "static_dielectric_constant": 13.618, "refractive_index": 2.077, "tauc_gap_ev": 3.23, "bulk_modulus_gpa": 98.011, "shear_modulus_gpa": 38.717, "electronic_dielectric_constant": 4.12, "hse06_gap_between_levels_at_gamma_ev": 3.003, "failures": [], "structure_from_the_learned_potential": {"cubic_cell_side_angstrom": 10.952, "positions_angstrom": {"O": [[7.826, 10.828, 9.437], [2.292, 7.191, 9.801], [2.656, 10.826, 2.998], [8.943, 4.998, 7.357], [7.615, 0.31, 6.387], [10.542, 0.765, 10.226], [8.763, 8.868, 8.097], [5.621, 8.237, 10.101], [0.295, 9.399, 4.998], [3.455, 9.2, 8.253], [9.024, 7.361, 6.218], [0.205, 4.058, 5.546], [1.734, 2.252, 4.339], [2.777, 0.156, 6.174], [0.207, 1.242, 6.375], [8.088, 9.48, 4.099], [5.883, 4.997, 5.965], [0.639, 3.358, 8.086], [6.411, 6.612, 1.465], [6.484, 2.703, 6.88], [8.055, 2.7, 4.741], [6.544, 2.37, 9.755], [6.133, 7.111, 4.174], [2.914, 2.947, 6.58], [0.603, 9.657, 8.24], [5.085, 9.076, 2.514], [8.028, 2.177, 0.842], [1.325, 4.271, 2.166], [5.091, 0.503, 7.808], [3.406, 8.489, 5.34], [10.303, 0.811, 2.658], [4.887, 5.724, 10.02], [10.368, 6.553, 8.768], [8.757, 2.4, 8.629], [10.198, 3.56, 10.587], [3.342, 5.547, 1.14], [10.568, 9.163, 10.723], [7.032, 6.534, 8.327], [4.771, 2.446, 4.426], [4.505, 3.098, 0.756], [0.459, 6.45, 3.963], [7.99, 9.314, 1.186], [3.415, 5.765, 4.253], [4.092, 3.594, 9.01], [6.043, 8.715, 6.699], [2.576, 7.892, 2.471], [5.121, 10.872, 4.891], [9.858, 3.54, 2.716], [1.095, 6.685, 6.794], [8.524, 7.315, 10.331], [1.282, 1.673, 1.005], [4.155, 6.369, 7.402], [6.254, 4.488, 3.038], [0.356, 6.704, 1.048], [2.265, 1.229, 9.14], [10.848, 9.203, 2.292], [6.995, 0.981, 3.122], [8.283, 5.427, 4.479], [8.824, 6.55, 2.342], [2.204, 9.931, 0.34], [1.919, 4.015, 10.46], [7.655, 4.711, 10.44], [5.618, 10.903, 0.86]], "Sn": [[3.368, 1.01, 4.449], [6.719, 6.547, 10.454], [6.518, 1.434, 5.072], [7.022, 1.14, 8.159], [9.58, 7.95, 1.041], [0.314, 10.743, 0.95], [7.77, 4.165, 6.03], [2.014, 6.0, 2.79], [4.401, 9.87, 6.58], [0.825, 2.315, 9.939], [0.586, 2.489, 2.71], [6.789, 10.016, 2.614], [4.088, 7.491, 9.059]], "W": [[7.085, 6.059, 3.081], [1.107, 2.762, 6.359], [8.339, 3.082, 10.252], [8.781, 7.089, 8.032], [3.718, 4.356, 10.769]], "Zn": [[4.718, 4.353, 4.327], [0.958, 10.383, 6.519], [9.735, 10.195, 9.214], [4.285, 7.904, 3.722], [10.846, 7.537, 5.447], [5.847, 6.897, 6.334], [8.525, 2.169, 2.811], [0.302, 4.924, 0.492], [5.949, 1.762, 0.56], [10.013, 5.252, 3.544], [4.844, 4.409, 7.501], [3.835, 10.207, 1.487], [1.767, 7.999, 0.542], [3.745, 1.832, 8.106], [7.758, 9.343, 6.028], [6.746, 9.788, 10.558], [9.858, 10.132, 3.771], [0.971, 7.781, 8.464], [1.648, 9.198, 3.605], [2.807, 6.717, 5.961], [2.152, 10.281, 9.311], [10.921, 5.143, 7.369]]}}, "structure_relaxed_by_dft": {"cubic_cell_side_angstrom": 10.916, "positions_angstrom": {"O": [[7.835, 10.813, 9.426], [2.278, 7.167, 9.76], [2.628, 10.824, 2.971], [8.909, 5.02, 7.35], [7.62, 0.243, 6.35], [10.495, 0.77, 10.205], [8.724, 8.821, 8.145], [5.581, 8.225, 10.077], [0.292, 9.38, 5.002], [3.424, 9.159, 8.191], [8.923, 7.403, 6.226], [0.173, 4.053, 5.51], [1.765, 2.276, 4.336], [2.786, 0.224, 6.153], [0.206, 1.279, 6.339], [8.07, 9.422, 4.054], [5.827, 4.943, 5.943], [0.663, 3.36, 8.034], [6.379, 6.631, 1.5], [6.445, 2.634, 6.82], [8.086, 2.684, 4.751], [6.511, 2.33, 9.702], [6.142, 7.087, 4.195], [2.964, 3.067, 6.566], [0.591, 9.653, 8.208], [5.059, 9.052, 2.536], [7.989, 2.163, 0.844], [1.379, 4.232, 2.181], [5.091, 0.46, 7.794], [3.33, 8.518, 5.25], [10.295, 0.808, 2.657], [4.85, 5.717, 9.979], [10.341, 6.527, 8.798], [8.702, 2.423, 8.55], [10.145, 3.543, 10.525], [3.316, 5.573, 1.121], [10.569, 9.099, 10.673], [6.967, 6.511, 8.323], [4.794, 2.444, 4.36], [4.461, 3.09, 0.783], [0.474, 6.435, 3.985], [7.976, 9.266, 1.149], [3.426, 5.789, 4.199], [4.066, 3.578, 9.002], [5.994, 8.66, 6.676], [2.57, 7.899, 2.451], [5.122, 10.833, 4.868], [9.852, 3.542, 2.678], [1.062, 6.679, 6.782], [8.498, 7.221, 10.313], [1.301, 1.67, 0.979], [4.072, 6.352, 7.336], [6.291, 4.453, 3.005], [0.383, 6.652, 1.077], [2.233, 1.228, 9.046], [10.814, 9.164, 2.283], [7.008, 0.962, 3.104], [8.271, 5.399, 4.516], [8.822, 6.518, 2.357], [2.215, 9.915, 0.323], [1.884, 4.016, 10.428], [7.577, 4.677, 10.46], [5.607, 10.862, 0.858]], "Sn": [[3.399, 1.018, 4.401], [6.662, 6.523, 10.456], [6.545, 1.404, 5.043], [7.025, 1.104, 8.105], [9.572, 7.913, 1.049], [0.336, 10.699, 0.951], [7.718, 4.133, 6.054], [1.982, 6.014, 2.742], [4.381, 9.836, 6.535], [0.819, 2.317, 9.884], [0.609, 2.469, 2.691], [6.777, 9.963, 2.583], [4.069, 7.459, 9.009]], "W": [[7.104, 6.04, 3.092], [1.141, 2.782, 6.286], [8.283, 3.06, 10.209], [8.734, 7.043, 8.076], [3.69, 4.348, 10.731]], "Zn": [[4.708, 4.346, 4.254], [0.958, 10.388, 6.501], [9.725, 10.166, 9.182], [4.297, 7.793, 3.687], [10.743, 7.522, 5.451], [5.83, 6.83, 6.343], [8.502, 2.189, 2.797], [0.262, 4.872, 0.525], [5.897, 1.766, 0.558], [10.018, 5.175, 3.652], [4.547, 4.373, 7.336], [3.825, 10.153, 1.474], [1.778, 7.975, 0.531], [3.777, 1.815, 8.102], [7.754, 9.218, 5.99], [6.723, 9.76, 10.497], [9.84, 10.091, 3.761], [0.946, 7.778, 8.449], [1.735, 9.166, 3.702], [2.738, 6.734, 5.89], [2.161, 10.247, 9.269], [10.901, 5.136, 7.416]]}}, "run_times": ["r²SCAN response to a field in our DFT code, 4 runs (97 to 103 atoms): 29 to 32 s each on one H100."]}